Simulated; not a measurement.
{"formula": "Rb3Ge2Br5Cl2", "space_group": "I4/mmm", "property": "effective masses", "method": {"name": "r²SCAN+rVV10 without spin–orbit coupling or phonons, as the bare bands' conductivity masses, averaged over each edge's carriers at 300 K", "program": "The DFT code and BoltzTraP2 26.3.1", "known_error": "In our tests against HSE06 with spin–orbit coupling, r²SCAN's mean masses were 8% off for the electrons of 12 semiconductors and 13% off for the holes of nine, which were mostly too light."}, "notes": ["A carrier's mass is the harmonic mean over directions.", "The distance to the next band is the least at one k-point, among the states within 0.1 eV of the edge.", "Values are capped at 50 mₑ. A heavier mass is only rough, and the interpolation's noise can make it far too light.", "Coordinates of k are in the reciprocal axes of the conventional cell."], "caution": "The crystal's structure or ground state is in some doubt; see the notes after the results.", "values": {"electron_mass_mₑ": 0.23, "electron_masses_by_direction_mₑ": {"in the ab plane": 0.16, "along c": 16}, "electron_density_of_states_mass_mₑ": 0.87, "effective_density_of_conduction_states_at_300_K_per_cm3": 2e+19, "conduction_bottom_at": "zone-boundary point k = (0.5, 0.5, 0)", "distance_to_the_next_conduction_band_eV": 0.0, "hole_mass_mₑ": 0.13, "hole_masses_by_direction_mₑ": {"in the ab plane": 0.086, "along c": "over 50"}, "hole_density_of_states_mass_mₑ": 0.4, "effective_density_of_valence_states_at_300_K_per_cm3": 6.4e+18, "valence_top_at": "zone-boundary point k = (0.5, 0.5, 0)", "distance_to_the_next_valence_band_eV": 0.43}, "structure": {"cell": {"a": 5.436, "c": 27.113}, "sites": [["Rb", "2a", 0, 0, 0], ["Rb", "4e", 0, 0, 0.1833], ["Ge", "4e", 0, 0, 0.3956], ["Br", "2b", 0, 0, 0.5], ["Br", "8g", 0, 0.5, 0.1007], ["Cl", "4e", 0, 0, 0.3015]], "relaxed_in": "r²SCAN+rVV10", "starting_structure": "a calculated one from the Alexandria database"}, "ground_state": {"method": "r²SCAN+rVV10", "program": "dft", "energy_above_hull_meV_per_atom": 45, "magnetic_order": "none"}, "notes_on_the_results": {"notes": ["Holes, whose edge lies at the zone-boundary point k = (0.5, 0.5, 0): 0.086 mₑ in the ab plane and over 28000 along c, with a harmonic mean of 0.13. Their density-of-states mass, with all bands and valleys, is 0.40 mₑ. At the edge's own wavevector, the next band lies 0.45 eV lower. Among the states within 0.1 eV of the edge, that vertical distance falls to about 0.43 eV.", "The remaining notes are on the crystal's structure and ground state.", "At its size, the gap in r²SCAN+rVV10 is typically 20 to 40% too narrow, by our tests, and can be under half the real one."]}, "run_times": {"this_property": ["r²SCAN+rVV10 single point with band energies, 2 runs (12 atoms, 64 k-points): 8 s (bands at 1 k-point) and 18 s (bands at 21 k-points) on 4 vCPUs (Intel Xeon).", "r²SCAN+rVV10 single point with band energies, 5 runs (12 atoms, 64 k-points): from 9 s (bands at 62 k-points) to 20 s (bands at 253 k-points) on 16 vCPUs, summing to 79 s.", "BoltzTraP2, band interpolation and Boltzmann transport (12 atoms, 6 bands, 457 irreducible k-points): 11 s on 4 vCPUs (Intel Xeon).", "Together these used 24 vCPU-minutes."]}}